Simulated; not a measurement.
{"formula": "ZnBeTe2", "space_group": "Pmn2_1", "property": "Bader charges", "method": {"name": "r²SCAN+rVV10, with Bader's analysis of the density", "program": "our DFT code", "known_error": "In our tests on over 100 crystals, our DFT code's and VASP's mean charges of an element differed by 0.01 e in the median, and by about 0.3 e at most, in perchlorates, where our DFT code's match a calculation with all the electrons."}, "notes": ["Sites are numbered by element in the order of the structure's list, and are given only where an element's atoms differ by 0.05 e or more.", "A Bader charge is not an oxidation state: in a salt it's usually smaller, and in an alloy it also counts how the atoms share the space.", "Our own script averages the atoms' charges, and gives any maximum of the density on a bond between two like atoms of a non-metal or metalloid to those atoms.", "The values leave out spin–orbit coupling.", "The remaining notes are on the crystal's structure and ground state.", "The gap in r²SCAN+rVV10 is typically 20 to 30% too narrow, by our tests.", "With spin–orbit coupling a gap in r²SCAN+rVV10 is usually too narrow, so it needn't be nearer the real one than the gap without."], "values": {"mean_charges_e": {"Zn": 0.58, "Be": 1.55, "Te": -1.07}, "charges_of_unlike_sites_e": {"Te1": -1.3, "Te2": -0.83}, "mean_basin_volumes_Å3": {"Zn": 16.4, "Be": 3.1, "Te": 40.5}}, "structure": {"cell": {"a": 4.134, "b": 8.298, "c": 5.859}, "sites": [["Zn", "2a", 0, 0.1342, 0], ["Be", "2a", 0, 0.6169, 0.0012], ["Te", "2a", 0, 0.3887, 0.2671], ["Te", "2a", 0, 0.8626, 0.2289]], "relaxed_in": "r²SCAN+rVV10", "starting_structure": "a calculated one from the Alexandria database"}, "ground_state": {"method": "r²SCAN+rVV10", "program": "our DFT code", "energy_above_hull_meV_per_atom": 13, "magnetic_order": "none"}, "run_times": {"this_property": ["Our DFT code, r²SCAN+rVV10 single point with Bader charges (8 atoms, 210 k-points): 37 s on 4 vCPUs (Intel Xeon)."]}}